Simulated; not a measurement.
{"material": "amorphous Si₃₆Zn₃₄B₃₀ oxide", "family": "silicate glasses and oxynitrides", "design": {"base": "Zn", "second": "B", "second_percent": 30, "third": "Si", "third_percent": 36, "fourth": null, "fourth_percent": 0, "nitrogen": 0}, "nominal_atomic_percent": {"B": 11.95, "O": 60.16, "Si": 14.34, "Zn": 13.55}, "method": "One cell of this glass, which learned potentials quenched from the melt and DFT then relaxed. One cell's values scatter about the glass's. Springs kept the hot anions from pairing. So fast a quench leaves more disorder than a real glass has, and the composition may really crystallise or unmix. VASP then calculated the cells in r²SCAN+rVV10 at one k-point, without spin. A cell counts as relaxed if no force is over 0.15 eV/Å. A learned potential proposes how the ions follow a strain or a field, and directions in which it slides are pinned. That can leave one cell's modulus a fifth too high. The moduli are Voigt's averages, an upper bound. Neighbours are counted within 1.32 times the cation's usual distance to its three nearest anions, and their means are over the cations. The mean bond length averages each kind of bond's median. The formation energy is from the elements' crystals and molecules, whose runs had their own cutoff and k-meshes, with no correction. The electrons' responses are plain r²SCAN's. The spectrum is of independent electrons on a finer mesh, with the empty bands raised by HSE06's shift. Tauc's line is fitted where α is 30,000 to 200,000 per cm, and no gap is given where it ends well below the cells' lowest transitions. The index is at 633 nm, from ε∞ in a finite field, with that spectrum's dispersion.", "check_against_measurements": {"summary": "Against measurements on dense films and bulk glasses of oxides and oxynitrides, this method's mean error, and its root-mean-square error in a change, were: density 1% low and 5% (45 cases); Young's modulus 18% low and 21% (29 cases); index 1% high and 3% (34 cases); dielectric constant κ 3% low and 37% (76 cases); Tauc gap 13% low and 23% (31 cases, and 1 with no value). Over amorphous materials of all sorts, they were 1% high and 2% for 50 bond lengths, and 1% high and 13% for 53 coordination numbers. No formation energy or thermal conductivity was compared.", "properties": {"density": {"bar": "met", "least_change_taken_as_resolved": "12%"}, "Young's modulus": {"bar": "missed, with an error in a change of 21% (23% among films), against a bar of 11% and 64% for predicting no change", "least_change_taken_as_resolved": "26%"}, "refractive index": {"bar": "missed, with an error in a change of 4.1% among films, against a bar of 3.5% and 19% for predicting no change", "least_change_taken_as_resolved": "7%"}, "dielectric constant κ": {"bar": "missed, with an error in a change of 37% (45% among films), against a bar of 15% and 90% for predicting no change", "least_change_taken_as_resolved": "57%"}, "Tauc gap": {"bar": "missed, with an error in a change of 23%, against a bar of 9% and 39% for predicting no change", "least_change_taken_as_resolved": "26%"}, "mean bond length": {"bar": "missed, with an error in a change of 2.7% among films, against a bar of 2% and 22% for predicting no change", "least_change_taken_as_resolved": "4%"}, "mean coordination number": {"bar": "missed, with an error in a change of 13% (15% among films), against a bar of 10% and 69% for predicting no change", "least_change_taken_as_resolved": "17%"}}}, "atoms_in_the_cell": {"B": 12, "O": 59, "Si": 14, "Zn": 13}, "density_g_per_cm3": 3.03, "youngs_modulus_gpa": 55.903, "mean_coordination": 3.821, "mean_bond_length_angstrom": 1.702, "formation_energy_ev_per_atom": -2.444, "bulk_modulus_gpa": 50.54, "shear_modulus_gpa": 21.246, "failures": [], "structure_from_the_learned_potential": {"cubic_cell_side_angstrom": 10.857, "positions_angstrom": {"B": [[7.972, 7.979, 0.518], [0.711, 5.27, 10.379], [1.051, 4.047, 8.258], [2.752, 4.326, 0.625], [6.889, 10.095, 10.558], [9.117, 8.142, 4.679], [5.321, 0.646, 1.333], [6.028, 10.264, 6.134], [4.272, 3.187, 9.828], [3.506, 6.199, 5.613], [9.007, 0.684, 9.816], [10.315, 10.062, 5.17]], "O": [[8.036, 1.872, 5.878], [10.456, 5.989, 10.692], [4.582, 6.972, 6.153], [8.32, 1.717, 2.895], [6.224, 5.288, 4.31], [8.136, 5.074, 9.986], [2.28, 6.729, 5.553], [7.834, 9.952, 3.039], [1.204, 1.077, 0.39], [5.571, 8.283, 3.121], [4.775, 3.104, 3.527], [5.932, 9.539, 9.589], [2.798, 3.568, 1.926], [10.599, 2.628, 2.058], [8.027, 7.051, 1.52], [1.164, 5.134, 9.108], [4.331, 1.955, 9.265], [1.345, 4.71, 0.588], [7.312, 9.165, 0.663], [4.029, 8.223, 8.462], [7.879, 10.788, 9.704], [1.321, 4.079, 6.971], [3.553, 5.504, 0.604], [7.901, 7.503, 4.588], [5.702, 3.161, 5.912], [0.806, 9.997, 5.335], [6.856, 2.51, 8.2], [5.239, 4.217, 9.868], [9.4, 9.126, 5.62], [9.895, 3.135, 4.558], [1.609, 0.574, 8.239], [6.004, 0.56, 6.918], [3.873, 8.782, 0.24], [3.053, 3.426, 10.392], [2.356, 8.81, 3.143], [7.395, 5.559, 7.113], [10.129, 0.021, 1.924], [10.107, 7.837, 3.768], [3.454, 9.484, 6.177], [9.81, 0.244, 4.426], [9.274, 3.785, 7.12], [9.657, 6.259, 8.18], [5.3, 10.682, 2.422], [6.099, 10.417, 4.806], [6.147, 0.447, 0.278], [4.454, 1.701, 1.333], [9.793, 5.826, 5.636], [0.618, 2.849, 8.889], [8.776, 4.444, 2.629], [10.659, 1.646, 6.586], [0.709, 5.536, 3.645], [6.035, 5.246, 1.379], [3.807, 4.921, 5.203], [5.939, 9.027, 6.728], [8.585, 7.728, 10.152], [9.856, 0.647, 8.753], [2.698, 1.387, 3.448], [5.483, 6.874, 10.171], [9.342, 1.495, 0.022]], "Si": [[9.308, 2.988, 3.054], [4.403, 8.456, 6.911], [9.192, 6.3, 9.715], [9.021, 5.403, 6.956], [6.257, 9.735, 3.338], [4.813, 8.372, 9.896], [0.249, 1.455, 8.13], [10.64, 1.28, 1.005], [5.16, 4.133, 4.701], [6.639, 2.085, 6.657], [3.656, 2.35, 2.627], [9.48, 2.593, 6.034], [5.082, 5.525, 0.126], [8.974, 0.208, 3.053]], "Zn": [[0.912, 5.267, 5.602], [3.847, 8.601, 2.066], [6.923, 4.361, 8.652], [1.038, 4.157, 2.485], [5.981, 0.913, 9.099], [6.603, 6.64, 2.872], [1.239, 7.497, 3.894], [1.936, 10.237, 6.858], [6.596, 6.669, 5.736], [2.452, 1.462, 9.912], [2.097, 10.531, 3.801], [9.595, 5.947, 3.642], [7.932, 5.083, 1.032]]}}, "structure_relaxed_by_dft": {"cubic_cell_side_angstrom": 10.828, "positions_angstrom": {"B": [[7.942, 7.951, 0.541], [0.723, 5.266, 10.349], [1.082, 4.042, 8.221], [2.746, 4.322, 0.637], [6.874, 10.066, 10.538], [9.066, 8.13, 4.678], [5.303, 0.643, 1.331], [6.018, 10.23, 6.119], [4.265, 3.183, 9.791], [3.487, 6.173, 5.59], [9.0, 0.674, 9.781], [10.279, 10.024, 5.18]], "O": [[8.029, 1.865, 5.87], [10.45, 6.007, 10.654], [4.565, 6.939, 6.141], [8.286, 1.698, 2.887], [6.223, 5.255, 4.307], [8.14, 5.065, 9.95], [2.267, 6.724, 5.535], [7.804, 9.904, 3.023], [1.234, 1.052, 0.413], [5.527, 8.241, 3.125], [4.796, 3.051, 3.541], [5.901, 9.539, 9.548], [2.815, 3.591, 1.954], [10.578, 2.602, 2.06], [8.018, 7.016, 1.54], [1.184, 5.124, 9.077], [4.316, 1.957, 9.21], [1.332, 4.682, 0.592], [7.234, 9.111, 0.679], [3.989, 8.221, 8.421], [7.895, 10.718, 9.708], [1.351, 4.08, 6.93], [3.53, 5.517, 0.583], [7.843, 7.499, 4.574], [5.693, 3.162, 5.939], [0.8, 9.953, 5.358], [6.876, 2.479, 8.209], [5.226, 4.222, 9.83], [9.354, 9.099, 5.636], [9.87, 3.134, 4.535], [1.611, 0.54, 8.24], [5.993, 0.553, 6.905], [3.839, 8.789, 0.224], [3.057, 3.408, 10.389], [2.332, 8.81, 3.136], [7.371, 5.542, 7.104], [10.087, 10.826, 1.898], [10.053, 7.845, 3.752], [3.461, 9.478, 6.124], [9.792, 0.224, 4.405], [9.274, 3.789, 7.103], [9.634, 6.276, 8.144], [5.265, 10.632, 2.41], [6.083, 10.386, 4.791], [6.146, 0.46, 0.286], [4.431, 1.696, 1.333], [9.746, 5.828, 5.596], [0.651, 2.836, 8.85], [8.747, 4.425, 2.604], [10.665, 1.65, 6.546], [0.696, 5.535, 3.62], [6.006, 5.244, 1.367], [3.792, 4.898, 5.173], [5.932, 8.986, 6.711], [8.554, 7.72, 10.14], [9.826, 0.653, 8.698], [2.667, 1.394, 3.451], [5.462, 6.88, 10.124], [9.351, 1.504, 0.004]], "Si": [[9.276, 2.969, 3.037], [4.388, 8.431, 6.871], [9.181, 6.308, 9.683], [8.997, 5.403, 6.93], [6.228, 9.689, 3.331], [4.78, 8.371, 9.852], [0.266, 1.444, 8.094], [10.629, 1.261, 1.003], [5.156, 4.105, 4.702], [6.637, 2.076, 6.662], [3.648, 2.345, 2.636], [9.472, 2.593, 6.014], [5.06, 5.533, 0.111], [8.944, 0.188, 3.037]], "Zn": [[0.892, 5.269, 5.58], [3.817, 8.616, 2.053], [6.912, 4.34, 8.629], [1.031, 4.127, 2.494], [5.941, 0.878, 9.068], [6.573, 6.611, 2.875], [1.215, 7.491, 3.862], [1.93, 10.155, 6.878], [6.575, 6.657, 5.736], [2.449, 1.454, 9.884], [2.091, 10.512, 3.847], [9.554, 5.955, 3.587], [7.9, 5.056, 1.016]]}}, "run_times": ["melt and quench on the learned potential PET-MAD-S 1.6 (with VASP's single points, to correct its pressure), 6 runs (98 to 103 atoms): 7,804 to 8,849 s each on 4 vCPUs (AMD EPYC).", "r²SCAN+rVV10 relaxation in VASP, 6 runs (98 to 103 atoms): 609 to 1,751 s each on 16 vCPUs (AMD EPYC, Intel Xeon).", "r²SCAN response to a field in VASP, 4 runs (98 to 103 atoms): 1,272 to 2,827 s each on 16 vCPUs (AMD EPYC, Intel Xeon).", "r²SCAN+rVV10 force constants in VASP, 4 runs (98 to 103 atoms): 897 to 1,643 s each on 16 vCPUs (AMD EPYC, Intel Xeon).", "r²SCAN+rVV10 elastic constants in VASP, 6 runs (98 to 103 atoms): 1,740 to 2,563 s each on 16 vCPUs (AMD EPYC, Intel Xeon).", "HSE06 levels in VASP, 4 runs (98 to 103 atoms): 156 to 197 s each on 16 vCPUs (AMD EPYC, Intel Xeon).", "r²SCAN optical spectrum in VASP, 4 runs (98 to 103 atoms): 598 to 772 s each on 16 vCPUs (AMD EPYC, Intel Xeon).", "r²SCAN response to a field in VASP (again, by damped steps, as the Born charges had missed their sum rule) (103 atoms): 2,158 s on 16 vCPUs (AMD EPYC)."]}